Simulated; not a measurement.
{"formula": "HgIn4Br4", "space_group": "C2/m", "property": "relaxed structure and formation energy", "method": {"name": "r²SCAN+rVV10", "program": "our DFT code"}, "notes": ["A learned potential took the relaxation's first steps, and DFT finished it. No distortion of lower symmetry was looked for, except any that an order of spins or orbitals brings, so the crystal may be unstable against one.", "The values with spin–orbit coupling rest on a further run, with no atom moved. All the others leave it out. In our tests on six compounds, our DFT code and VASP differed by 0.01 eV per atom on average in the coupling's effect on the formation energy.", "The hull is built from a list of measured and predicted phases of these elements, in the same method. Most of those were relaxed by a learned potential and then loosely by DFT, which in a few left the potential's cell as it was.", "A label such as In1 counts that element's sites, in the structure's order.", "Our list of phases has no other structure of this formula, so none was compared.", "The gap in r²SCAN+rVV10 is typically 20 to 30% too narrow, by our tests."], "caution": "Some of these results are doubtful; see the notes after them.", "structure": {"cell": {"a": 13.72, "b": 6.222, "c": 9.308, "beta": 130.37}, "sites": [["Hg", "2a", 0, 0, 0], ["In", "4i", 0.1217, 0, 0.4105], ["In", "4i", 0.2999, 0, 0.2204], ["Br", "4i", 0.1683, 0, 0.7919], ["Br", "4i", 0.4563, 0, 0.7036]], "relaxed_in": "r²SCAN+rVV10", "before_relaxation": {"source": "a calculated one from the Alexandria database", "space_group": "C2/m", "cell": {"a": 14.581, "b": 6.535, "c": 10.291, "beta": 134.67}, "sites": [["Hg", "2a", 0, 0, 0], ["In", "4i", 0.1051, 0, 0.4055], ["In", "4i", 0.3013, 0, 0.1977], ["Br", "4i", 0.1863, 0, 0.7773], ["Br", "4i", 0.412, 0, 0.6017]]}}, "values": {"formation_energy_eV_per_atom": -0.575, "energy_above_hull_meV_per_atom": 84, "cohesive_energy_eV_per_atom": 2.49, "band_gap_eV": 1.33, "gap_is_direct": false, "least_direct_gap_eV": 1.36, "density_g_per_cm3": 5.37, "volume_Å3_per_atom": 33.64, "magnetic_order": "none", "formation_energy_with_spin_orbit_eV_per_atom": -0.562, "band_gap_with_spin_orbit_eV": 1.28, "least_direct_gap_with_spin_orbit_eV": 1.31, "dimensions_of_bonding": 3, "is_polar": false, "nearest_neighbours_Å": {"In–Br": 2.94, "Hg–In": 3.02}, "neighbours": {"Hg": "4 In (2 at 3.02 and 2 at 3.19 Å) [square, angles 76 to 104°]", "In1": "1 Hg at 3.02 Å and 5 Br at 3.11 to 3.51 Å", "In2": "5 Br at 2.94 to 3.51 Å and 1 Hg at 3.19 Å", "Br1": "5 In at 3.11 to 3.17 Å", "Br2": "5 In (1 at 2.94, 2 at 3.24 and 2 at 3.51 Å)"}, "shortest_distances_of_other_pairs_Å": {"In–In": 3.83}, "lowest_mixture_of_other_formulas": [{"formula": "InBr", "space_group": "Cmcm", "share_of_atoms": 0.889, "formation_energy_eV_per_atom": -0.741, "structure_is_from": "the Materials Project"}, {"formula": "Hg", "share_of_atoms": 0.111}], "energy_above_that_mixture_meV_per_atom": 84}, "notes_on_the_results": {"notes": ["The crystal's relaxation moved far from the starting structure.", "Through its 5 Br, each In shares edges with 7 In, and corners with 6 In (In–Br–In 66 to 163°). That count leaves out Hg.", "The formation energy is relative to solid Hg, fcc In and solid Br₂.", "No moments survive from a start with parallel spins.", "The band gap is indirect, from a point near k = (0.12, 0.46, 0.3) to a point near k = (0.27, 0.4, 0.2). At their nearest, the two edges' k-points lie 0.10 Å⁻¹ apart. The least direct gap lies at a point near k = (0.23, 0.41, 0.23). Here k is in the reciprocal axes of the conventional cell."], "on_the_method": {"known_error": "On compounds with a large volume per atom in our tests, it missed measured formation enthalpies by 0.06 eV per atom and volumes by 1.7% on average. Its competing phases and elements may have used any of our builds. Put on one zero, their energies agreed within 0.13 meV per atom in nine of ten, but about one magnetic run in fifty ended in another state."}}, "run_times": {"relaxation_and_ground_state": ["The learned potential PET-MAD, first guess at the structure, which DFT may not use (9 atoms): 10 s on 4 vCPUs (AMD EPYC).", "Our DFT code, r²SCAN+rVV10 single point, 2 runs (9 atoms): 9 s (24 k-points) and 23 s (36 k-points, spin-polarised) on 4 vCPUs (Intel Xeon).", "Our DFT code, r²SCAN+rVV10 relaxation, 3 runs (9 atoms): from 8 s (36 k-points, 13 steps) to 14 s (144 k-points, 3 steps) on 16 vCPUs, summing to 35 s.", "Our DFT code, r²SCAN+rVV10 single point with band energies, 3 runs (9 atoms, 36 k-points): from 11 s (bands at 91 k-points) to 12 s (bands at 60 k-points) on 16 vCPUs (Intel Xeon), summing to 35 s.", "Our DFT code, r²SCAN+rVV10 single point with band energies, 2 runs (9 atoms, 36 k-points): 18 s (bands at 15 k-points) and 23 s (bands at 44 k-points) on 4 vCPUs (Intel Xeon).", "Our DFT code, r²SCAN+rVV10+SOC single point with band energies (9 atoms, 24 k-points, bands at 14 k-points): 14 s on 16 vCPUs (Intel Xeon).", "Together these used 28 vCPU-minutes."]}}